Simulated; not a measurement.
{"formula": "LiSrTeBr", "space_group": "R-3m", "property": "electric field gradients and quadrupole couplings", "method": {"name": "r²SCAN+rVV10", "program": "dft", "known_error": "In our tests on 74 crystals, 83 quadrupole couplings of various elements lay typically 10% from the measured ones, and within 25% four times in five, though small ones can be far off."}, "notes": ["The gradients are for atoms at rest. Vzz is the tensor's principal value of largest size. A coupling is the size of eQVzz/h, for the isotope's tabulated quadrupole moment Q (Stone, IAEA, INDC(NDS)-0833, 2021).", "Spin–orbit coupling is left out, which can move the gradients at and beside Te. In our tests it moved some heavy elements' by next to nothing, and Bi's in Bi₂Se₃ by over half.", "The remaining notes are on the crystal's structure and ground state.", "The gap in r²SCAN+rVV10 is typically 20 to 30% too narrow, by our tests.", "With spin–orbit coupling a gap in r²SCAN+rVV10 is usually too narrow, so it needn't be nearer the real one than the gap without."], "structure": {"cell": {"a": 4.65, "c": 39.776}, "sites": [["Li", "6c", 0, 0, 0.1904], ["Sr", "6c", 0, 0, 0.4037], ["Te", "6c", 0, 0, 0.12], ["Br", "6c", 0, 0, 0.2995]], "relaxed_in": "r²SCAN+rVV10", "starting_structure": "a calculated one from the Alexandria database"}, "values": {"sites": {"Li": {"Vzz_1e21_V_per_m2": 0.0}, "Sr": {"Vzz_1e21_V_per_m2": 1.81, "asymmetry": 0.0, "isotope": "87Sr", "quadrupole_coupling_size_MHz": 13.4, "highest_NQR_line_MHz": 2.23}, "Te": {"Vzz_1e21_V_per_m2": -0.23, "asymmetry": 0.0}, "Br": {"Vzz_1e21_V_per_m2": -2.95, "asymmetry": 0.0, "Vzz_axis": "along c", "isotope": "79Br", "quadrupole_coupling_size_MHz": 22.0, "highest_NQR_line_MHz": 11.0}}}, "ground_state": {"method": "r²SCAN+rVV10", "program": "dft", "energy_above_hull_meV_per_atom": 50, "magnetic_order": "none"}, "notes_on_the_results": {"notes": ["By Löwdin's projections, Br's p orbital along the axis of Vzz holds 1.82 electrons, and the two across it 1.80 each on average. These counts move charge from anions to cations, so they compare only between sites with like neighbours, and to about 0.03 electron. In our tests an imbalance of under 0.2 electron followed the gradient poorly.", "At Li, Vzz is under 0.005 in size, and is counted as zero."]}, "run_times": {"this_property": ["r²SCAN+rVV10 single point with electric field gradients (8 atoms, 169 k-points): 24 s on 4 vCPUs (Intel Xeon).", "r²SCAN+rVV10 single point (8 atoms, 169 k-points): 27 s on 4 vCPUs (Intel Xeon).", "Together these used 3.4 vCPU-minutes."]}}